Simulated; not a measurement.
{"property": "adsorption energy", "adsorbate": "Hacac", "adsorbate_name": "acetylacetone (enol)", "adsorbate_formula": "C5H8O2", "surface": "bare TiC(100)", "series": ["Adsorption of Hacac on the bare (100) faces of cubic nitrides and carbides, changing the compound"], "definition": "The energy of the slab with one adsorbate, less those of the relaxed clean slab and the free adsorbate, so that a negative one means binding. It has no zero-point, thermal or spin–orbit term.", "method": "Plane-wave PAW DFT, with a dipole correction and Gaussian smearing of 0.2 eV, extrapolated to none. r²SCAN+rVV10 relaxed the slabs at a cutoff of 570 eV with a shifted 2×2 mesh, and their energies are single points with a Γ-centred 3×3 mesh. rev-vdW-DF2 and vdW-DF2 each relaxed the lowest structure and its references again, with no search of its own (so a looser form may be lower in it) and with the slab scaled to its own lattice, at 510 eV (570 for vdW-DF2). The free adsorbate is in a box, at Γ with 0.01 eV of smearing, relaxed from a conformer that the learned potential OrbMol chose. The DFT code's cutoffs are the middle of a smooth edge, and its single points have its search for lower electronic states. The slab's runs have no spin.", "slab": "The slab was cut from the bulk crystal, with 4 atomic layers. The lowest 2 are held at the bulk's places. Its cell has 52 Ti and 52 C, and one adsorbate on one side, which is 0.82 per nm².", "search": "The learned potential PET-MAD with D3 and another learned potential proposed poses from 240 starts and 48 further moves. DFT took a few steps in 8 trials, and went on to relax 4. The search was for the whole molecule, and didn't look for its reactions, whose products may lie much lower. Starts were put in contact, so a barrier may lie between the gas and a structure here.", "known_errors": "Against 5 measured energies of small molecules on RuO₂, IrO₂ and TiN, r²SCAN+rVV10 failed our check. It missed them by 0.47 eV on average (41% of their mean), mostly binding too strongly. The other methods' errors in the energies were 31% in rev-vdW-DF2, 17% in vdW-DF2 and 36% in RPBE. Against the RPA on its own structures, on Cu, Ru, Mo and TiN, r²SCAN+rVV10 bound molecules more strongly by 0.42 eV on average (44%, in 38 cases), and atoms and radicals by 0.45 eV (12%, in 17). rev-vdW-DF2 did so by 21% and 13%. In 70 random cases, two searches that were at least as thorough as this one differed by over 0.05 eV in five (by up to 1.2 eV, or about 50%), and in a sixth only one of them found a minimum with the molecule whole. So a lower structure is missed in a few per cent or more. In 25 cases, 1.3 to 2 times the area moved the energy by 0.02 eV on average (1%), and 0.19 at most. On ten metallic faces two more held layers moved CO's and O's energies by 0.06 eV on average (2%), and by 0.13 at most.", "adsorption_energy_eV": {"r²SCAN+rVV10": -1.15, "rev-vdW-DF2": -0.94, "vdW-DF2": -0.93}, "agreement": "The 3 functionals agree on the sign. They span 0.22 eV, or 19% of r²SCAN+rVV10's value.", "in_r²SCAN+rVV10": {"geometry": {"about": "A bond here is a distance within 0.4 Å of the sum of two covalent radii, or 0.3 Å with H.", "binding": "1 of its C is bonded to 1 C of the surface; 1 of its O is bonded to 4 Ti of the surface; 1 of its O is bonded to 1 Ti of the surface; 1 of its C is bonded to 1 Ti of the surface. Within the slab 4 Ti–C bonds opened and 1 Ti–C and 1 C–C bonds formed.", "bonds_to_the_surface": {"adsorbate C (which had bonds to 2 C and 1 O) to surface C (which had bonds to 5 Ti)": {"ang": [1.48], "bond_index_ICOBI": [0.99]}, "adsorbate O (which had bonds to 1 C) to surface Ti (which had 5 C among its neighbours)": {"ang": [2.28, 2.37, 2.6, 2.63], "bond_index_ICOBI": [0.22, 0.2, 0.11, 0.12]}, "adsorbate O (which had bonds to 1 C and 1 H) to surface Ti (which had 5 C among its neighbours)": {"ang": [2.46], "bond_index_ICOBI": [0.18]}, "adsorbate C (which had bonds to 2 C and 1 O) to surface Ti (which had 5 C among its neighbours)": {"ang": [2.67], "bond_index_ICOBI": [0.06]}}, "height_of_its_lowest_O_over_the_outermost_C_and_Ti_ang": 0.82, "its_most_changed_bonds_free_and_adsorbed_ang": {"C–O": [[1.312, 1.485], [1.254, 1.376]], "C–C": [[1.376, 1.511], [1.426, 1.362], [1.486, 1.521], [1.501, 1.499]], "O–H": [[1.036, 0.975]]}, "largest_move_in_the_slab_but_for_H_ang": {"C": 2.98}, "shortest_distance_to_its_periodic_images_ang": 4.8}, "parts_of_the_energy_eV": {"straining_the_slab": 2.33, "straining_the_adsorbate": 4.83, "between_its_periodic_images_without_the_slab": 0.02, "joining_the_two_in_those_shapes": -8.33}, "rVV10's_term_within_the_whole_eV": -0.55, "bader_charges_e": {"net_on_the_adsorbate's_atoms": -0.83, "at_its_closest_bonds_before_and_after": {"surface C (which had bonds to 5 Ti)": [-1.74, -0.48], "adsorbate O (which had bonds to 1 C and 1 H)": [-1.2, -1.12], "adsorbate C (which had bonds to 2 C and 1 O)": [0.68, 0.46], "adsorbate O (which had bonds to 1 C)": [-1.2, -1.32]}}, "dipole_of_the_free_adsorbate_debye": 3.12, "work_function_clean_and_covered_eV": [4.51, 3.67], "d_band_centre_of_the_clean_site_from_the_fermi_level_eV": {"Ti": 1.78}, "other_relaxed_structures": [{"binding": "2 of its O are each bonded to 1 Ti of the surface.", "closest_bonds": ["adsorbate O (which had bonds to 1 C) to surface Ti (which had 5 C among its neighbours), 2.29 Å", "adsorbate O (which had bonds to 1 C and 1 H) to surface Ti (which had 5 C among its neighbours), 2.47 Å"], "energy_from_the_same_zero_eV": -1.13}], "structure": {"about": "In Å, from the slab's nearest atom, with z along the outward normal.", "cell_ang": [[11.016, 0.0, 0.0], [0.0, 11.016, 0.0], [0.0, 0.0, 28.0]], "adsorbate": ["C 4.01 -0.70 1.54", "C 2.69 -0.39 0.89", "O 2.56 -0.94 -0.36", "C 1.79 0.40 1.54", "C 0.33 0.70 1.26", "C -0.55 0.28 2.42", "O 0.10 2.16 1.10", "H 4.86 -0.23 1.01", "H 4.17 -1.78 1.55", "H 4.05 -0.32 2.56", "H 2.14 0.81 2.48", "H -0.51 -0.81 2.55", "H -0.23 0.77 3.34", "H -1.58 0.57 2.21", "H 0.95 2.57 0.87"], "nearest_atoms_of_the_slab": ["C 0.00 0.00 0.00", "C 1.70 3.11 -1.16", "Ti 2.19 1.13 -1.24", "Ti 4.73 -0.70 -1.26", "Ti -0.51 2.75 -1.21", "C -0.03 0.60 -1.21", "Ti 0.21 -1.67 -1.20", "Ti 2.95 -3.38 -1.25", "C 4.21 1.44 -1.18", "C 6.72 -0.29 -1.18", "C 5.02 -2.83 -1.15", "Ti 2.49 -1.14 -3.50", "C 0.81 -3.69 -1.13", "Ti 1.22 5.22 -1.28", "Ti 6.32 1.86 -1.30", "C -2.59 2.25 -1.16", "C -0.89 4.79 -1.16", "C 2.08 0.97 -3.31", "Ti -2.25 0.11 -1.28", "C 4.60 -0.72 -3.33", "Ti 3.80 3.56 -1.30", "C 0.39 -1.56 -3.34", "C 2.91 -3.24 -3.32"]}}, "as_the_other_functionals_relaxed_it": {"rev-vdW-DF2": {"lattice_longer_by_percent": 0.0, "binding": "1 of its C is bonded to 1 C of the surface; 1 of its O is bonded to 4 Ti of the surface; 1 of its O is bonded to 1 Ti of the surface. Within the slab 4 Ti–C bonds opened and 1 Ti–C and 1 C–C bonds formed.", "bond_from_its_C_to_C_ang": 1.48}, "vdW-DF2": {"lattice_longer_by_percent": 2.0, "binding": "1 of its C is bonded to 1 C of the surface; 1 of its O is bonded to 2 Ti of the surface; 1 of its O is bonded to 1 Ti of the surface. Within the slab 4 Ti–C bonds opened and 1 Ti–C and 1 C–C bonds formed.", "bond_from_its_C_to_C_ang": 1.48}}, "orbital_levels_from_the_vacuum_eV": {"about": "An empty level within 1.2 eV of the vacuum is left out.", "r²SCAN+rVV10": {"free_adsorbate": {"highest_filled": -6.14, "lowest_empty": -2.11}}}, "runs_below": "They are those on the slab with its adsorbate, and any that ran out of memory. The references' had like inputs, and are left out with their warnings. The first steps were stopped after six on purpose, which the DFT code can call a failure.", "run_times": ["relaxations with a learned potential, and not DFT (119 atoms): 37 s on one shared H100.", "search for poses with the learned potential PET-MAD-S 1.6.0 and D3 (119 atoms): 1,240 s on 16 vCPUs (AMD EPYC).", "r²SCAN+rVV10 first steps from several poses in the DFT code, 2 runs (119 atoms): 853 to 1,185 s each on 8 vCPUs (AMD EPYC).", "r²SCAN+rVV10 relaxation, 4 runs (119 atoms): 495 to 1,506 s each on 8 vCPUs (AMD EPYC, Intel Xeon).", "r²SCAN+rVV10 single point, 2 runs (119 atoms): 214 to 471 s each on 16 vCPUs (AMD EPYC).", "rev-vdW-DF2 relaxation (119 atoms): 225 s on 8 vCPUs (AMD EPYC).", "rev-vdW-DF2 single point (119 atoms): 170 s on 16 vCPUs (Intel Xeon).", "vdW-DF2 relaxation (119 atoms): 350 s on 8 vCPUs (AMD EPYC).", "vdW-DF2 single point (119 atoms): 159 s on 16 vCPUs (Intel Xeon).", "run in the DFT code that needed more memory: 390 s on 8 vCPUs (AMD EPYC)."]}